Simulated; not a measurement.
{"formula": "C15H17N3O3S", "space_group": "P-1", "property": "refractive index and optical absorption", "method": {"name": "r²SCAN+rVV10 by independent particles, moved to HSE06's gap, without excitons, local fields, phonons or spin–orbit coupling", "program": "dft", "known_error": "In our tests on three crystals of molecules or rare-gas atoms the refractive index was 6 to 9% too high, partly because their relaxed cells are denser than the measured ones."}, "notes": ["Local fields, which are strong in a molecule or a molecular ion, would lower the index most along its bonds, and can halve the birefringence, though they hardly changed a carbonate's.", "The onsets rest on HSE06's gap, which is too narrow in such crystals, and leave out excitons, which lower a real edge and so take back much of that error, or reverse it. In our two tests, that gap lay 0.3 and 0.4 eV above the measured edge of absorption.", "Coordinates of k are in the reciprocal axes of the conventional cell.", "The remaining notes are on the crystal's structure and ground state.", "In a crystal of molecules, the gap in r²SCAN+rVV10 was typically 35 to 45% narrower than by G₀W₀ in our tests."], "values": {"refractive_index_at_long_wavelengths": 1.92, "electronic_permittivity": 3.79, "refractive_index_at_589_nm": 2.09, "refractive_index_at_589_nm_by_polarisation": {"at 36° from b": 1.56, "at 34° from c": 1.91, "at 28° from a": 2.79}, "birefringence_at_long_wavelengths": 0.815, "birefringence_at_589_nm": 1.224, "abbe_number": 4.4, "onset_of_direct_absorption_at_1_per_μm_eV": 2.85, "onset_above_band_gap_eV": 0.13, "onset_of_direct_absorption_at_10_per_μm_eV": 2.89, "direct_absorption_at_589_nm_per_μm": 0, "efficiency_of_an_ideal_solar_cell_0.5_μm_thick_by_direct_absorption_percent": 5.9}, "structure": {"cell": {"a": 7.512, "b": 7.816, "c": 13.033, "alpha": 87.01, "beta": 87.03, "gamma": 67.58}, "sites": [["C", "2i", 0.0065, 0.3588, 0.4024], ["C", "2i", 0.0196, 0.7986, 0.3069], ["C", "2i", 0.0478, 0.6926, 0.2198], ["C", "2i", 0.0524, 0.1459, 0.1506], ["C", "2i", 0.0755, 0.6794, 0.6933], ["C", "2i", 0.1146, 0.2841, 0.8378], ["C", "2i", 0.1696, 0.7879, 0.3681], ["C", "2i", 0.2363, 0.5669, 0.1968], ["C", "2i", 0.2972, 0.1653, 0.8107], ["C", "2i", 0.3251, 0.0568, 0.7186], ["C", "2i", 0.3546, 0.6636, 0.3424], ["C", "2i", 0.387, 0.5506, 0.257], ["C", "2i", 0.4424, 0.2788, 0.9546], ["C", "2i", 0.4621, 0.1464, 0.8718], ["C", "2i", 0.4821, 0.7493, 0.4853], ["H", "2i", 0.0879, 0.2307, 0.4452], ["H", "2i", 0.1102, 0.5557, 0.5472], ["H", "2i", 0.1024, 0.432, 0.3828], ["H", "2i", 0.0907, 0.3644, 0.9062], ["H", "2i", 0.1395, 0.8751, 0.4336], ["H", "2i", 0.1599, 0.5498, 0.7336], ["H", "2i", 0.1734, 0.7513, 0.6743], ["H", "2i", 0.1984, 0.9578, 0.0401], ["H", "2i", 0.2185, 0.1564, 0.263], ["H", "2i", 0.2608, 0.4814, 0.1306], ["H", "2i", 0.3284, 0.4135, 0.9396], ["H", "2i", 0.4143, 0.2238, 0.0299], ["H", "2i", 0.3883, 0.7142, 0.542], ["H", "2i", 0.3765, 0.2879, 0.4832], ["H", "2i", 0.4231, 0.8971, 0.4652], ["H", "2i", 0.4239, 0.6981, 0.0414], ["H", "2i", 0.4687, 0.5475, 0.7608], ["O", "2i", 0.1599, 0.0839, 0.6646], ["O", "2i", 0.4722, 0.9478, 0.6806], ["O", "2i", 0.489, 0.3577, 0.6045], ["N", "2i", 0.0798, 0.2074, 0.2395], ["N", "2i", 0.2148, 0.0239, 0.1032], ["N", "2i", 0.3794, 0.9883, 0.1518], ["S", "2i", 0.1652, 0.7896, 0.9015]], "relaxed_in": "r²SCAN+rVV10", "starting_structure": "a measured one from the Crystallography Open Database"}, "ground_state": {"method": "r²SCAN+rVV10", "program": "dft", "energy_above_hull_meV_per_atom": 220, "magnetic_order": "none"}, "notes_on_the_results": {"notes": ["Every transition is moved up by 0.65 eV, which makes the least direct gap 2.85 eV, as in HSE06. The band gap in HSE06 is 2.72 eV, and without phonons nothing is absorbed between the two.", "The transition across r²SCAN+rVV10's least direct gap, at the zone-boundary point k = (0.5, 0, 0.5), is forbidden or nearly so: its Kane energy 2|p|²/m is under 0.01 eV. The first transition at that point whose mean Kane energy is 1 eV or more lies 0.06 eV higher. But absorption is strong just above that gap, so the transition across the least direct gap doesn't describe the edge.", "Some polarisation reaches 1 per μm at 2.85 eV, and at 3.60 eV all of them do, a spread of 0.75 eV. The first polarisation lies at 26° from a and the last at 31° from b, 81° apart. In between, the strongest absorption falls back to 0.00 per μm, at 3.48 eV.", "Up to 10 eV, the mean ε₂, smoothed by 0.1 eV, has 6 peaks, of which the lowest in energy and the most prominent are 7.7 at 3.0 eV, 1.2 at 3.7 eV, 2.3 at 5.8 eV and 1.7 at 6.5 eV.", "The mean indices, the absorption, its onsets and the efficiency are from n and k averaged over the three principal polarisations, whose permittivities are the eigenvalues of the complex tensor. The electronic permittivity is the mean of those eigenvalues in the static limit, and so needn't be the mean index squared.", "Sunlight (AM1.5G) offers 3.8 mA/cm² above the band gap of 2.72 eV, of which a film 500 nm thick on a mirror, with no reflection at its front, absorbs 2.6 by direct transitions. With only the radiative loss of a perfect absorber with that gap, a film's efficiency would be 5.9%.", "At photon energies where a polarisation has a negative ε₁ and an ε₂ under 0.05, it reflects light and hardly absorbs it, so its k counts as zero in the absorption, the onsets and the efficiency.", "The remaining notes are on the crystal's structure and ground state.", "Its volume ends 7% smaller than in the measured structure from which it began. The calculation leaves out thermal and zero-point expansion."]}, "run_times": {"this_property": ["HSE06 single point with band energies (78 atoms, 18 k-points, bands at 6 k-points): 52 s on 32 vCPUs (Intel Xeon).", "r²SCAN+rVV10 single point with independent-particle optics (78 atoms, 32 k-points, 8-point k-mesh for the optics, 294 bands, k·p interpolation between the k-points): 35 s on 16 vCPUs (AMD EPYC).", "r²SCAN+rVV10 single point with independent-particle optics (78 atoms, 32 k-points, 1 k-point for the optics, 99 empty bands): 28 s on 16 vCPUs (AMD EPYC).", "Together these used 45 vCPU-minutes."]}}